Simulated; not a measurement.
{"formula": "Li7SbO6", "space_group": "R3", "property": "lattice thermal conductivity", "of": {"temperature_K": 600}, "method": {"name": "the phonons' Boltzmann equation with three-phonon, four-phonon and isotope scattering, and wave-like tunnelling between branches, on forces from r²SCAN", "program": "The DFT code, phono3py 4.13 and FourPhonon 1.3, with our own scripts for the force constants", "known_error": "In our tests near 300 K, some in PBEsol, crystals that were too anharmonic for this method or had imaginary modes came out at 0.3 to 4 times the measured value."}, "notes": ["The crystal is taken as perfectly ordered, and any mixing of its elements on one kind of site, as in a solid solution, would usually lower the conductivity, and greatly if their masses differ widely.", "An element's sites are numbered in the order in which the structure lists them.", "Wavevectors q are in the reciprocal axes of the conventional cell.", "The values leave out spin–orbit coupling.", "The remaining notes are on the crystal's structure and ground state.", "A real form can lie above another if it is made at high pressure or temperature. DFT can also misrank two forms, as r²SCAN puts rutile above anatase, and hcp Co above bcc.", "The gap in r²SCAN is typically 20 to 30% too narrow, by our tests."], "caution": "Some of these results are doubtful; see the notes after them.", "structure": {"cell": {"a": 5.535, "c": 14.513}, "sites": [["Li", "3a", 0, 0, 0], ["Li", "9b", 0.0058, 0.3906, 0.4609], ["Li", "9b", 0.0161, 0.7322, 0.565], ["Sb", "3a", 0, 0, 0.3475], ["O", "9b", 0.0484, 0.6738, 0.0962], ["O", "9b", 0.0573, 0.3538, 0.9325]], "relaxed_in": "r²SCAN", "starting_structure": "a calculated one from the Materials Project"}, "values": {"conductivity_W_per_m_K": null}, "ground_state": {"method": "r²SCAN", "program": "dft", "energy_above_hull_meV_per_atom": 23, "magnetic_order": "none"}, "notes_on_the_results": {"notes": ["The conductivity isn't settled, since at 600 K the calculated widths of its phonons are on average 8.7% of their frequencies, and we trust this perturbation theory only up to 8%. The fitted force constants give no imaginary phonon.", "The solution itself came to 2.83 W/(m K), as a mean over directions. That and the figures below may be far off, and count as no values. In our tests, crystals that were too anharmonic mostly came out at 0.4 to 0.9 times their measured conductivities, but CuI at 4 times. The force constants were fitted to the forces in 100 randomly displaced supercells, with Born charges found by perturbation theory with r²SCAN.", "By direction, the solution came to 2.63 W/(m K) in the plane of a and b, and 3.24 along c.", "The heat capacity is 4.12 MJ/(m³ K). In displacements as large as classical thermal motion's, the cubic forces are 24% of the harmonic ones. The strongest bonds set that figure, which says little of a loosely held atom. Over all the modes, most of which carry little heat, the phonons' widths are on average 8.7% of their frequencies. Four-phonon collisions make 12% of the scattering of those that carry the heat.", "Half of the heat is carried by phonons below 78 cm⁻¹, and nine tenths below 155, in a spectrum that reaches 782. Half is carried by free paths of over 9.8 nm, in modes that hold 0.42% of the heat capacity. Half is carried by phonons that are faster than 4.1 km/s, and half by those that live longer than 2.5 ps. These medians follow whichever modes still carry the heat, so more scattering can raise them.", "By frequency, in steps of 50 cm⁻¹ from zero, the shares of the heat are 26, 41, 22, 3, 1, 1 and 1%, with 5% above 350. By branch, counted from the lowest at each wavevector, the first 6 carry 27, 38, 27, 0, 1 and 0%, and the other 36 together 7%.", "These are the 8 modes with the largest shares of the heat on this mesh of 729 wavevectors, each with its number of equivalent wavevectors, its frequency, speed and lifetime, and their joint share: branch 2 at q = (1/9, 0, 0), ×6, 37 cm⁻¹, 4.9 km/s, 11 ps, 7.2%; branch 3 at q = (1/9, 0, 0), ×6, 53 cm⁻¹, 6.7 km/s, 4.8 ps, 5.8%; branch 1 at q = (1/9, 0, 0), ×6, 30 cm⁻¹, 3.9 km/s, 8.6 ps, 3.5%; branch 3 at q = (0, 1/9, 1/3), ×6, 78 cm⁻¹, 6.8 km/s, 2.7 ps, 3.0%; branch 2 at q = (1/9, 0, 1/3), ×6, 45 cm⁻¹, 4.4 km/s, 6.4 ps, 3.0%; branch 3 at q = (1/9, 0, 1/3), ×6, 81 cm⁻¹, 7.0 km/s, 2.5 ps, 3.0%; branch 1 at q = (0, 0, 1/3), ×2, 34 cm⁻¹, 4.5 km/s, 13 ps, 2.7%; branch 2 at q = (0, 0, 1/3), ×2, 36 cm⁻¹, 4.5 km/s, 13 ps, 2.6%. The modes nearest Γ also stand for the longer waves that the mesh misses, so their shares, and those of the lowest frequencies, depend on the mesh.", "It would be 9% higher without four-phonon scattering, the same with one isotope of each element, and the same by relaxation times. Tunnelling between modes gives 39% of it, or 1.1 W/(m K), which is left out of the shares of the heat above. Our own correction for the longest sound waves, which phono3py's mesh samples poorly, gives 10% of the conductivity. In grains of 100 nm, whose walls scatter every phonon, it is 2.56 W/(m K), or 90% as much. That includes 1.1 W/(m K) of tunnelling, which was calculated again with the walls' scattering added to the modes' widths. Of the heat in those grains, tunnelling aside, half is carried below 81 cm⁻¹ and nine tenths below 191, and the lowest three branches carry 90%. With tunnelling, the conductivity within such a grain is 2.38 W/(m K) along a, 2.38 along b and 2.91 along c. Tunnelling isn't calculated again for the mean values without four-phonon scattering and with one isotope of each element, but is held at 1.1 W/(m K).", "By the fitted force constants, the lowest optical mode at Γ is 191 cm⁻¹, with 63% of its kinetic energy on O (50% on O1 and 13% on O2) and 37% on Li (24% on Li1); and the lowest mode of the waves that double the cell, at q = (1/2, 0, 1/2), is 97 cm⁻¹, with 54% of its kinetic energy on Sb, 30% on O (16% on O1 and 14% on O2) and 16% on Li. A mode can be low because its atoms are heavy, so these shares needn't show which atom is held most loosely.", "At 600 K its phonons are strongly damped. Heat then also shifts their frequencies, which is left out, and can change the value by a third or more.", "A separate calculation of its harmonic spectrum, by frozen waves, found no imaginary mode at its own wavevectors.", "The remaining notes are on the crystal's structure and ground state.", "Another structure of this formula, one from the Materials Project in space group P1, lies 17 meV per atom below the crystal."]}, "run_times": {"this_property": ["Drawing of randomly displaced supercells: 2 s on 4 vCPUs (Intel Xeon).", "r²SCAN single point, 80 runs: from 6 s (42 atoms, 9 k-points) to 44 s (56 atoms, 12 k-points) on 4 vCPUs, summing to 20 min.", "r²SCAN single point, 24 runs: from 4 s (70 atoms, 2×2×2 k-mesh) to 13 s (70 atoms, 9 k-points) on 16 vCPUs, summing to 2.8 min.", "r²SCAN DFPT permittivity and Born charges with their ground state (14 atoms, 4×4×4 k-mesh, further k-points of its own for the field's response): 8 s on 4 vCPUs (AMD EPYC).", "phono3py and FourPhonon, phonon Boltzmann transport with three-phonon scattering and randomly sampled four-phonon processes, after a fit of force constants to given forces (14 atoms, 729 three-phonon q-points): 6.7 min on 16 vCPUs (Intel Xeon).", "Together these used 3.8 vCPU-hours."]}}